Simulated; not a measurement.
{"formula": "AgMg3(CO3)4", "space_group": "C2", "property": "lattice thermal conductivity", "of": {"temperature_K": 300}, "method": {"name": "the phonons' Boltzmann equation with three-phonon, four-phonon and isotope scattering but none by spins, and wave-like tunnelling between branches, on forces from r²SCAN", "program": "The DFT code, phono3py 4.13 and FourPhonon 1.3, with our own scripts for the force constants", "known_error": "In our test of r²SCAN near 300 K on 44 crystals that are bonded in three dimensions, it lay typically 13% above single crystals' measured values and 50% above polycrystals', and one in ten was off by a factor of 2. None of those was a metal or a magnet, or held hydrogen."}, "notes": ["The crystal is taken as perfectly ordered, and any mixing of its elements on one kind of site, as in a solid solution, would usually lower the conductivity, and greatly if their masses differ widely.", "The conductivity is a mean over directions, for the perfect lattice as it is at 0 K, whether or not that survives to this temperature.", "The forces are those of the antiferromagnetic state that was calculated, at 0 K. Heat that the spins carry is left out, and so is their scattering of phonons. That scattering would lower the lattice's part, above all where the spins are disordered. In our test at 300 K, MnF₂, MnO and MnTe, and NiO and Fe₂O₃ with a U, came out at 0.7 to 1.4 times their measured conductivities, but Cr₂O₃ at 3.4 times.", "The strongest bonds set the cubic forces' share, which says little of a loosely held atom.", "The carriers' medians are weighted by the heat that each mode carries, and that of the free path needn't be the product of the other two. These medians follow whichever modes still carry the heat, so more scattering can raise them.", "Branches are counted from the lowest at each wavevector.", "The phonons' mesh has 350 wavevectors, and a listed mode's share of the heat is that of all its equivalent wavevectors together. The modes nearest Γ also stand for the longer waves that the mesh misses, so their shares, and those of the lowest frequencies, depend on the mesh.", "Tunnelling between branches is in the conductivity, and is left out of the shares of the heat and of the medians.", "An element's sites are numbered in the order in which the structure lists them.", "The heat capacity and the diffusivity too are the vibrations' alone.", "Wavevectors q are in the reciprocal axes of the conventional cell. After ≡ comes the shortest equivalent one.", "The remaining notes are on the crystal's structure and ground state.", "r²SCAN can choose the wrong magnetic order, or give one to a crystal that really has none."], "caution": "Some of these results are doubtful; see the notes after them.", "values": {"conductivity_W_per_m_K": 3.7, "conductivity_by_axis_W_per_m_K": {"a": 3.9, "b": 3.1, "c": 4.4}, "principal_conductivities_W_per_m_K": [3.1, 3.4, 4.5], "isotopically_pure_conductivity_W_per_m_K": 3.7, "conductivity_in_100_nm_grains_W_per_m_K": 2.9, "conductivity_by_axis_within_one_100_nm_grain_W_per_m_K": {"a": 3.0, "b": 2.5, "c": 3.4}, "frequency_below_which_heat_is_carried_in_100_nm_grains_cm-1": {"50%": 99, "90%": 250}, "percent_of_heat_by_the_lowest_three_branches_in_100_nm_grains": 51, "lattice_thermal_diffusivity_mm2_per_s": 1.5, "isochoric_heat_capacity_MJ_per_m3_K": 2.53, "heat_carriers": {"median_free_path_nm": 17, "median_speed_km_per_s": 3.1, "median_lifetime_ps": 5.5, "percent_of_heat_capacity_that_carries_half_the_heat": 0.75}, "frequency_below_which_heat_is_carried_cm-1": {"50%": 66, "90%": 225}, "percent_of_heat_by_frequency_cm-1": {"0 to 50": 32, "50 to 100": 30, "100 to 150": 16, "150 to 200": 8, "200 to 250": 6, "250 to 300": 4, "over 300": 4}, "percent_of_heat_by_branch": {"1": 27, "2": 21, "3": 15, "4": 6, "5": 6, "6": 4, "7 to 60": 22}, "modes_that_carry_the_most_heat": [{"branch": 1, "at": "q = (0, 0, 1/7)", "equivalent_wavevectors": 2, "frequency_cm-1": 27, "speed_km_per_s": 3.5, "lifetime_ps": 58, "percent_of_heat": 4.7}, {"branch": 2, "at": "q = (0, 0, 1/7)", "equivalent_wavevectors": 2, "frequency_cm-1": 33, "speed_km_per_s": 3.7, "lifetime_ps": 41, "percent_of_heat": 3.8}, {"branch": 1, "at": "q = (1/5, 0, 0)", "equivalent_wavevectors": 2, "frequency_cm-1": 34, "speed_km_per_s": 3.8, "lifetime_ps": 32, "percent_of_heat": 3.5}, {"branch": 2, "at": "q = (1/5, 1/5, 0)", "equivalent_wavevectors": 4, "frequency_cm-1": 44, "speed_km_per_s": 3.4, "lifetime_ps": 25, "percent_of_heat": 3.5}, {"branch": 1, "at": "q = (1/5, 1/5, 0)", "equivalent_wavevectors": 4, "frequency_cm-1": 39, "speed_km_per_s": 3.3, "lifetime_ps": 26, "percent_of_heat": 3.4}, {"branch": 3, "at": "q = (1/5, 0, 0)", "equivalent_wavevectors": 2, "frequency_cm-1": 56, "speed_km_per_s": 5.3, "lifetime_ps": 14, "percent_of_heat": 2.9}, {"branch": 3, "at": "q = (0, 1/5, 0)", "equivalent_wavevectors": 2, "frequency_cm-1": 52, "speed_km_per_s": 6.1, "lifetime_ps": 12, "percent_of_heat": 2.4}, {"branch": 3, "at": "q = (0, 0, 1/7)", "equivalent_wavevectors": 2, "frequency_cm-1": 60, "speed_km_per_s": 6.6, "lifetime_ps": 8.0, "percent_of_heat": 2.4}], "heat_capacity_weighted_anharmonic_linewidth_percent_of_frequency": 2.0, "cubic_forces_at_classical_thermal_displacements_percent_of_harmonic": 13, "four_phonon_percent_of_heat_carrying_phonons_scattering": 11, "tunnelling_percent_of_conductivity": 14}, "structure": {"cell": {"a": 7.504, "b": 9.54, "c": 6.069, "beta": 111.6}, "sites": [["Ag", "2a", 0, 0, 0], ["Mg", "2a", 0, 0.4223, 0], ["Mg", "4c", 0.227, 0.7393, 0.5423], ["C", "2b", 0, 0.0073, 0.5], ["C", "2b", 0, 0.4666, 0.5], ["C", "4c", 0.229, 0.697, 0.0447], ["O", "2b", 0, 0.6012, 0.5], ["O", "2b", 0, 0.8742, 0.5], ["O", "4c", 0.0676, 0.3993, 0.3648], ["O", "4c", 0.0816, 0.0755, 0.3805], ["O", "4c", 0.1783, 0.7609, 0.194], ["O", "4c", 0.2044, 0.2629, 0.0923], ["O", "4c", 0.2171, 0.561, 0.0286]], "relaxed_in": "r²SCAN", "starting_structure": "a calculated one from the Alexandria database"}, "ground_state": {"method": "r²SCAN", "program": "dft", "energy_above_hull_meV_per_atom": 22, "magnetic_order": "antiferromagnetic", "kind_of_order_is_decided_in_this_method": false}, "notes_on_the_results": {"notes": ["The force constants were fitted to the forces in 70 randomly displaced supercells, without the long-range forces of Born charges, which couldn't be calculated.", "The direction of the lowest principal value lies along b.", "The conductivity would be 12% higher without four-phonon scattering, and unchanged in the relaxation-time approximation.", "Our own correction for the longest sound waves, which phono3py's mesh samples poorly, gives 15% of the conductivity.", "The grains' walls are taken to scatter every phonon. The conductivity in grains includes 0.51 W/(m K) of tunnelling, which was calculated again with the walls' scattering added to the modes' widths. The values by axis within one grain include tunnelling.", "Tunnelling isn't calculated again for the mean values without four-phonon scattering and with one isotope of each element, but is held at 0.51 W/(m K).", "By the fitted force constants, the lowest optical mode at Γ is 93 cm⁻¹, with 54% of its kinetic energy on Ag and 31% on O; and the lowest mode of the waves that double the cell, at the zone-boundary point q = (1, 0, 0) ≡ (0, 1, 0), is 68 cm⁻¹, with 60% of its kinetic energy on Ag and 31% on O (12% on O7). A mode can be low because its atoms are heavy, so these shares needn't show which atom is held most loosely.", "A separate calculation of its harmonic spectrum, by frozen waves, found no imaginary mode at its own wavevectors.", "The remaining notes are on the crystal's structure and ground state.", "The crystal's relaxation began in space group R32 with 20 atoms in the primitive cell, and didn't keep that symmetry.", "The magnetic order is undecided, since the states that were compared may fill their orbitals differently.", "Against the structure on which the magnetic orders were first compared, the lowest one's relaxation shifts atoms by up to 0.26 Å.", "Without a U, the gap in r²SCAN of a compound with moments on an open d shell can be several times too narrow."]}, "run_times": {"this_property": ["Drawing of randomly displaced supercells: 6 s on 4 vCPUs (AMD EPYC).", "r²SCAN single point, 74 runs (spin-polarised): from 27 s (120 atoms, 6 k-points) to 2.5 min (200 atoms, 2×2×2 k-mesh) on 16 vCPUs (AMD EPYC), summing to 91 min.", "PBEsol+U single point, 2 runs (40 atoms, 24 k-points, spin-polarised): 16 to 18 s each on 16 vCPUs (AMD EPYC).", "PBEsol+U search for the lowest filling of the orbitals (40 atoms, 9 k-points, spin-polarised, light settings): 43 s on 4 vCPUs (AMD EPYC).", "PBEsol+U relaxation, 4 runs (40 atoms, spin-polarised): from 88 s (108 k-points, 3 steps) to 3.8 min (60 k-points, 16 steps) on 16 vCPUs (AMD EPYC), summing to 12 min.", "PBEsol+U single point with band energies (40 atoms, 224 k-points, bands at 348 k-points, spin-polarised): 4.9 min on 16 vCPUs (AMD EPYC).", "phono3py and FourPhonon, phonon Boltzmann transport with three-phonon scattering and randomly sampled four-phonon processes, after a fit of force constants to given forces (20 atoms, 350 three-phonon q-points): 12 min on 16 vCPUs (Intel Xeon).", "Together these used 32 vCPU-hours."]}}